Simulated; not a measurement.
{"material": "amorphous SiO₂/largely crystalline HfO₂ with an oxide layer of 50% Ca and 50% La, at 3.6×10¹⁴ cations/cm²", "family": "thinner and thicker dipole layers between amorphous silica and largely crystalline hafnia", "design": {"dopant": "Ca", "codopant": "La", "share": 50, "cations": 4}, "added_cations_1e14_per_cm2": {"Ca": 1.81, "La": 1.81}, "method": "Learned potentials made this structure. NEP89 quenched the two films, and PET-MAD relaxed them, and then, with every mass set to 25 u, melted the middle of the stack at 5000 K, held it at 3200 K for 4.5 ps, cooled it to 1400 K in 9 ps and then to 100 K, and relaxed it. r²SCAN at 500 eV (PAW, Γ point, dipole correction) then relaxed it for up to 12 steps, towards 0.12 eV/Å. Atoms tagged 0 stayed where the potentials put them, and those tagged 2 moved as one body. The undoped stacks' and crystalline oxides' values were calculated beforehand in the DFT code, with the same PAW files. A threshold shift is the vacuum step of a blank, which is the same stack with a layer of HfO₂, less this stack's. The blank's layer has as many cations as this one. What HSE06 adds to the blank is taken from a blank with eight. No cell was tested for whether bonds still join the silica to the hafnia.", "check_against_measurements": "At this dose the method failed its check. With La, Al and Y, mean shifts from the blank were 0.165 V off, where predicting no shift gives 0.166, though the three came out in the measured order. From the stack with no layer, which wasn't the check's zero, they were 0.05 V off. The measured values were interpolated or scaled from other doses, and the other elements and quantities are unchecked at this one. No measured shift was compared for Ca. Measured with La alone, in other stacks: −55 mV for each 10¹⁴/cm² (Suarez-Segovia et al., IEEE Electron Device Letters), and −0.35 V from a cap of unknown dose (Sato et al., VLSI Symposium 2008).", "limits": "There is no silicon channel, gate metal or fixed charge, and the layer was put at the interface by hand. The potentials have no explicit long-range electrostatics. PET-MAD's energies favour large dipoles more than r²SCAN's do, so it probably exaggerates differences between layers. The slab's free faces can set its gap. The melt's height is fixed by an assumed volume for each oxide, which the added thickness mostly repeats.", "note": "This is one small glass. Its step scatters from glass to glass by 0.6 to 1.2 V, depending on the layer, so only the mean of many is a prediction. A state's shares are as the DFT code divides it among the atoms, and another division would give other shares.", "zero_of_the_shifts": "The blank only adds HfO₂ to HfO₂, which should shift nothing, yet its vacuum step lies 0.21 ± 0.05 V from that of the stack with no layer, for an unknown cause. So the zero of these shifts is unsure by about that much, and those from the blank were mostly more negative than the measured ones.", "threshold_shift_of_all_cells_V": {"mean": -0.35, "standard_error": 0.078, "cells": 127, "mean_from_the_stack_with_no_layer": -0.136}, "r2SCAN": {"vacuum_step_hafnia_less_silica_eV": -1.422, "slab_gap_eV": 4.43, "highest_filled_state_shares": {"O": 0.94, "Si": 0.01, "Hf": 0.03, "La": 0.02, "Ca": 0.0}, "lowest_empty_state_shares": {"O": 0.39, "Si": 0.0, "Hf": 0.6, "La": 0.0, "Ca": 0.0}, "threshold_shift_V": -0.191, "largest_force_left_eV_per_angstrom": 0.091, "dopants": {"Ca": {"effective_coordination_number": 4.79, "oxygen_bond_angstrom": 2.342, "share_of_its_oxygens_on_Si": 0.2, "share_of_its_oxygens_on_Hf": 0.8}, "La": {"effective_coordination_number": 5.33, "oxygen_bond_angstrom": 2.408, "share_of_its_oxygens_on_Si": 0.75, "share_of_its_oxygens_on_Hf": 0.58}}, "Si_O_Si_bridges": 44, "oxygens_on_one_Si": 8, "O_O_bonds": 0}, "structure_from_the_learned_potentials": {"cell_angstrom": [10.5, 10.5, 28.0], "elements": "O O O O O O Si O O O O Si O Si O O O O O O Si Si O O O Si O O Si Si O O Si O O O Si Si O O O Si O Si O Si O O O O O Si Si Si O O Si Si O Si O Si O Si O O O Si O O O Si O Hf Hf O O Hf O Hf Hf O O Hf O O Hf O O O O O Hf Hf Hf O O O O O O Hf O Hf O O O Hf O Hf O Hf Hf Hf O O Hf O O O O O O Hf O O O O O O O O Hf O O O Hf Hf O O Hf Hf O O La O Ca O O O Ca La O", "tags": "011100101001001010101011100101000010110010110100011001110010010011011101122211221122222221111111222122221222111221111121211112221121122121222111111111111", "positions_angstrom": [[5.513, 0.102, 5.762], [9.726, 0.656, 10.08], [10.125, 6.398, 12.377], [6.276, 7.178, 10.621], [1.048, 9.253, 6.526], [4.401, 6.578, 8.65], [4.359, 3.388, 9.881], [0.268, 1.223, 5.721], [5.929, 1.248, 12.786], [9.171, 1.807, 7.707], [7.974, 6.078, 5.593], [3.763, 2.695, 14.193], [6.774, 4.021, 6.571], [9.333, 6.546, 8.335], [9.331, 8.806, 11.272], [2.059, 8.61, 8.839], [0.246, 0.2, 12.532], [5.366, 3.629, 8.653], [9.588, 6.647, 9.914], [2.837, 3.448, 9.213], [5.121, 7.67, 9.594], [8.251, 4.642, 6.372], [4.844, 4.438, 11.043], [7.542, 6.981, 13.029], [5.075, 2.529, 15.129], [6.03, 10.327, 8.776], [4.247, 4.987, 6.608], [6.384, 0.138, 10.303], [10.263, 1.562, 8.86], [2.455, 8.81, 10.391], [8.074, 7.434, 7.78], [4.642, 2.486, 6.354], [9.298, 1.867, 6.087], [9.106, 3.44, 5.65], [8.167, 0.377, 12.219], [2.879, 0.58, 6.261], [6.566, 0.08, 11.931], [0.166, 4.843, 12.284], [4.71, 0.629, 8.236], [7.489, 8.835, 5.666], [3.29, 1.528, 13.104], [4.408, 0.924, 6.646], [1.288, 7.977, 11.149], [3.077, 1.299, 11.486], [7.22, 0.104, 7.723], [5.133, 4.866, 12.582], [5.75, 8.758, 8.539], [9.016, 5.047, 7.761], [2.831, 7.26, 6.705], [1.778, 2.281, 11.274], [2.666, 10.325, 10.983], [1.318, 0.357, 6.642], [1.547, 7.996, 7.432], [1.501, 3.448, 10.154], [3.927, 4.186, 13.475], [1.189, 4.796, 10.988], [7.268, 7.373, 6.346], [4.265, 6.544, 7.028], [6.071, 9.097, 12.424], [5.257, 3.793, 7.04], [1.049, 0.831, 8.178], [6.263, 7.497, 12.237], [5.643, 7.14, 6.386], [7.098, 10.354, 6.111], [4.295, 1.946, 10.641], [3.944, 8.213, 10.572], [0.276, 7.023, 7.714], [9.569, 10.4, 11.523], [4.974, 6.511, 12.77], [0.212, 3.043, 9.316], [8.124, 0.929, 5.449], [10.226, 7.481, 11.158], [3.713, 4.672, 16.766], [0.304, 1.696, 22.12], [0.304, 6.951, 22.118], [5.557, 2.849, 22.542], [1.863, 7.106, 15.586], [2.106, 3.362, 17.081], [9.058, 8.1, 22.543], [9.055, 9.536, 21.015], [2.297, 8.458, 17.094], [9.027, 9.714, 18.889], [2.049, 8.098, 22.545], [7.304, 6.952, 22.124], [7.304, 0.447, 20.534], [3.803, 0.446, 20.532], [2.054, 4.285, 21.022], [5.555, 8.1, 22.551], [9.055, 5.658, 22.492], [5.41, 4.582, 18.849], [7.3, 2.524, 16.776], [4.246, 7.259, 17.331], [5.879, 8.59, 16.94], [0.254, 5.865, 15.186], [7.372, 0.7, 18.321], [1.89, 7.111, 18.447], [7.308, 3.173, 20.727], [3.804, 5.698, 20.537], [0.307, 5.689, 20.539], [8.858, 4.542, 15.14], [0.306, 3.164, 20.73], [3.804, 6.949, 22.123], [5.551, 0.409, 22.489], [2.053, 9.534, 21.013], [2.429, 2.801, 15.092], [0.304, 8.413, 20.72], [2.057, 5.656, 22.493], [5.556, 4.289, 21.018], [5.684, 1.777, 18.591], [4.049, 0.434, 18.441], [7.059, 10.159, 16.68], [5.554, 9.537, 21.019], [9.058, 4.287, 21.021], [7.138, 5.542, 18.343], [6.481, 5.03, 16.473], [8.816, 4.572, 18.471], [0.2, 0.337, 18.389], [5.632, 9.675, 18.886], [2.052, 2.846, 22.55], [6.057, 7.468, 15.31], [3.805, 3.172, 20.732], [0.716, 1.958, 17.298], [2.191, 4.282, 18.894], [3.441, 5.837, 18.505], [9.711, 3.565, 12.358], [9.053, 0.406, 22.487], [3.805, 8.42, 20.734], [0.304, 0.44, 20.535], [9.427, 1.942, 15.238], [9.098, 1.714, 18.417], [7.303, 5.699, 20.539], [3.6, 2.089, 17.446], [7.531, 6.089, 14.825], [9.055, 2.848, 22.547], [5.552, 5.658, 22.491], [9.185, 7.035, 15.621], [7.305, 1.703, 22.116], [9.325, 3.122, 16.875], [7.303, 8.42, 20.732], [2.053, 0.404, 22.486], [3.803, 1.699, 22.118], [5.398, 3.214, 17.09], [2.166, 10.035, 18.83], [1.021, 4.787, 13.682], [7.405, 2.422, 14.118], [0.491, 9.365, 17.022], [9.554, 7.802, 17.797], [3.955, 9.716, 16.799], [0.49, 4.547, 16.611], [7.287, 7.434, 17.918], [4.08, 6.262, 15.149], [0.566, 2.081, 13.694], [6.499, 4.528, 13.389]]}, "structure_after_r2SCAN": {"cell_angstrom": [10.5, 10.5, 28.0], "elements": "O O O O O O Si O O O O Si O Si O O O O O O Si Si O O O Si O O Si Si O O Si O O O Si Si O O O Si O Si O Si O O O O O Si Si Si O O Si Si O Si O Si O Si O O O Si O O O Si O Hf Hf O O Hf O Hf Hf O O Hf O O Hf O O O O O Hf Hf Hf O O O O O O Hf O Hf O O O Hf O Hf O Hf Hf Hf O O Hf O O O O O O Hf O O O O O O O O Hf O O O Hf Hf O O Hf Hf O O La O Ca O O O Ca La O", "tags": "011100101001001010101011100101000010110010110100011001110010010011011101122211221122222221111111222122221222111221111121211112221121122121222111111111111", "positions_angstrom": [[5.513, 0.102, 5.762], [9.702, 0.658, 10.07], [10.099, 6.385, 12.373], [6.257, 7.142, 10.596], [1.048, 9.253, 6.526], [4.401, 6.578, 8.65], [4.348, 3.364, 9.866], [0.268, 1.223, 5.721], [5.852, 1.17, 12.766], [9.171, 1.807, 7.707], [7.974, 6.078, 5.593], [3.617, 2.677, 14.157], [6.774, 4.021, 6.571], [9.333, 6.546, 8.335], [9.296, 8.784, 11.218], [2.059, 8.61, 8.839], [0.22, 0.134, 12.503], [5.366, 3.629, 8.653], [9.585, 6.614, 9.912], [2.837, 3.448, 9.213], [5.111, 7.672, 9.585], [8.251, 4.642, 6.372], [4.802, 4.421, 11.02], [7.466, 6.904, 13.0], [4.91, 2.492, 15.101], [6.03, 10.327, 8.776], [4.247, 4.987, 6.608], [6.384, 0.133, 10.297], [10.263, 1.562, 8.86], [2.44, 8.794, 10.391], [8.074, 7.434, 7.78], [4.642, 2.486, 6.354], [9.298, 1.867, 6.087], [9.106, 3.44, 5.65], [8.136, 0.341, 12.215], [2.879, 0.58, 6.261], [6.541, 0.03, 11.919], [0.132, 4.826, 12.236], [4.71, 0.629, 8.236], [7.489, 8.835, 5.666], [3.219, 1.488, 13.083], [4.408, 0.924, 6.646], [1.27, 7.959, 11.148], [3.039, 1.281, 11.464], [7.22, 0.104, 7.723], [5.021, 4.844, 12.559], [5.75, 8.758, 8.539], [9.016, 5.047, 7.761], [2.831, 7.26, 6.705], [1.745, 2.262, 11.24], [2.636, 10.308, 10.967], [1.318, 0.357, 6.642], [1.547, 7.996, 7.432], [1.496, 3.451, 10.14], [3.792, 4.16, 13.422], [1.2, 4.802, 10.976], [7.268, 7.373, 6.346], [4.265, 6.544, 7.028], [6.042, 9.05, 12.395], [5.257, 3.793, 7.04], [1.049, 0.831, 8.178], [6.203, 7.449, 12.206], [5.643, 7.14, 6.386], [7.098, 10.354, 6.111], [4.27, 1.926, 10.634], [3.935, 8.21, 10.568], [0.276, 7.023, 7.714], [9.533, 10.37, 11.495], [4.881, 6.488, 12.716], [0.207, 3.049, 9.298], [8.124, 0.929, 5.449], [10.205, 7.466, 11.149], [3.518, 4.646, 16.692], [0.091, 1.637, 22.041], [0.092, 6.892, 22.04], [5.344, 2.79, 22.463], [1.641, 7.063, 15.533], [1.918, 3.335, 17.018], [8.845, 8.042, 22.464], [8.842, 9.477, 20.936], [2.094, 8.424, 17.026], [8.82, 9.66, 18.808], [1.836, 8.04, 22.466], [7.091, 6.894, 22.045], [7.091, 0.388, 20.455], [3.591, 0.388, 20.453], [1.842, 4.226, 20.943], [5.342, 8.041, 22.472], [8.842, 5.6, 22.413], [5.207, 4.537, 18.781], [7.121, 2.467, 16.72], [4.029, 7.233, 17.255], [5.665, 8.546, 16.854], [0.06, 5.818, 15.106], [7.175, 0.635, 18.24], [1.688, 7.077, 18.378], [7.095, 3.114, 20.648], [3.591, 5.639, 20.458], [0.094, 5.631, 20.46], [8.677, 4.482, 15.081], [0.093, 3.105, 20.651], [3.591, 6.89, 22.044], [5.338, 0.35, 22.41], [1.84, 9.475, 20.934], [2.271, 2.759, 15.036], [0.091, 8.355, 20.641], [1.844, 5.598, 22.414], [5.343, 4.23, 20.939], [5.49, 1.704, 18.516], [3.84, 0.384, 18.363], [6.871, 10.091, 16.599], [5.341, 9.478, 20.94], [8.845, 4.228, 20.942], [6.939, 5.504, 18.284], [6.294, 4.973, 16.427], [8.612, 4.53, 18.408], [-0.001, 0.288, 18.315], [5.419, 9.611, 18.802], [1.839, 2.787, 22.471], [5.846, 7.4, 15.241], [3.592, 3.113, 20.654], [0.54, 1.933, 17.285], [1.99, 4.252, 18.822], [3.237, 5.801, 18.431], [9.668, 3.555, 12.256], [8.84, 0.347, 22.408], [3.592, 8.362, 20.655], [0.091, 0.381, 20.456], [9.294, 1.899, 15.204], [8.899, 1.654, 18.35], [7.09, 5.64, 20.46], [3.399, 2.063, 17.416], [7.346, 6.028, 14.796], [8.842, 2.789, 22.468], [5.34, 5.599, 22.412], [8.992, 6.986, 15.557], [7.092, 1.644, 22.037], [9.154, 3.079, 16.836], [7.091, 8.362, 20.654], [1.84, 0.345, 22.407], [3.59, 1.64, 22.039], [5.214, 3.166, 17.052], [1.96, 9.973, 18.754], [0.937, 4.733, 13.661], [7.253, 2.357, 14.129], [0.288, 9.344, 16.927], [9.337, 7.779, 17.675], [3.751, 9.687, 16.714], [0.301, 4.513, 16.543], [7.07, 7.387, 17.841], [3.848, 6.234, 15.07], [0.429, 2.043, 13.631], [6.358, 4.484, 13.39]]}, "run_times": ["melt and quench of 2 cells with the learned potential PET-MAD, 64 runs (153 atoms): 2,078 to 5,791 s each on 4 vCPUs (AMD EPYC, Intel Xeon).", "r²SCAN relaxation, 127 runs (153 atoms): 92 to 796 s each on 16 vCPUs (AMD EPYC, Intel Xeon).", "HSE06 single point, 4 runs (153 atoms): 467 to 1,190 s each on 16 vCPUs (AMD EPYC, Intel Xeon)."]}